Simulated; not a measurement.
{"formula": "V2CoGa", "space_group": "P4/mmm", "property": "altermagnetism and spin splitting", "method": {"name": "r²SCAN", "program": "dft", "known_error": "Its classing of a given order agreed with a second analysis for all 137 antiferromagnets in our tests, so it is as sure as the calculated order and structure."}, "notes": ["The remaining notes are on the crystal's structure and ground state.", "r²SCAN puts the magnetic metals Cr, Fe and Co too low in energy beside many of their compounds, so one that has been made can seem unstable, most of all where that element is among its competing phases.", "r²SCAN can give a metal moments that are too large, or that the real one lacks, and can choose the wrong order."], "structure": {"cell": {"a": 3.62, "c": 3.885}, "sites": [["V", "2e", 0, 0.5, 0.5], ["Co", "1a", 0, 0, 0], ["Ga", "1c", 0.5, 0.5, 0]], "relaxed_in": "r²SCAN", "starting_structure": "a calculated one from the Alexandria database"}, "values": {"is_altermagnet": false, "largest_spin_moment_within_a_sphere_μB": 1.61}, "ground_state": {"method": "r²SCAN", "program": "dft", "energy_above_hull_meV_per_atom": 67, "magnetic_order": "antiferromagnetic"}, "notes_on_the_results": {"notes": ["In the calculated order, spins are opposed in all of the Co–Co pairs at 3.62 Å and in all at 3.88 Å. The real crystal's pattern can be another.", "It isn't an altermagnet, since a translation takes one spin's atoms to the other's, which makes the two spins' bands the same at every k-point. None of the orders that were searched is one."]}}